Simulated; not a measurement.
{"formula": "CsNaGeF6", "space_group": "Pbcm", "property": "Raman spectrum", "method": {"name": "harmonic modes at Γ, from force constants, Born charges and Raman tensors by perturbation theory in r²SCAN, with Placzek's formula for a powder's areas at 532 nm and 300 K, off resonance", "program": "The DFT code, with our own scripts for the modes, their symmetries and their areas", "known_error": "In our tests on 40 insulators, half of 110 measured Raman lines were met within 1.4%, and nine in ten within 7%; the line of largest area was the one that is measured strongest in 8 of 10 crystals (whose spectra we took from memory), and no efficiency was set against a measured one."}, "notes": ["Strongest means of largest area. Widths aren't calculated, and a narrow line may stand taller.", "Only a few kinds of bond are examined in naming a mode's motion, so it may also stretch others.", "Wavevectors q are in the reciprocal axes of the conventional cell.", "The remaining notes are on the crystal's structure and ground state.", "The gap of a halide in r²SCAN is typically 25 to 35% too narrow, by our tests."], "caution": "Some of these results are doubtful; see the notes after them.", "structure": {"cell": {"a": 6.487, "b": 10.817, "c": 8.219}, "sites": [["Cs", "4c", 0.1683, 0.25, 0], ["Na", "4d", 0.2973, 0.5696, 0.25], ["Ge", "4d", 0.2705, 0.9221, 0.25], ["F", "4d", -0.0036, 0.4704, 0.25], ["F", "4d", 0.1862, 0.7631, 0.25], ["F", "4d", 0.3538, 0.0824, 0.25], ["F", "4d", 0.4611, 0.3765, 0.25], ["F", "8e", 0.2681, 0.5768, 0.5313]], "relaxed_in": "r²SCAN", "starting_structure": "a calculated one from the Materials Cloud three-dimensional crystals database, as copied in the data set Massive Atomic Diversity"}, "values": {"lines_allowed_by_symmetry": 54, "strongest_line_cm-1": 622, "strongest_line_percent_of_area": 51, "strongest_line_efficiency_1e-9_per_cm_per_sr": 23, "total_efficiency_1e-9_per_cm_per_sr": 45, "lines": [{"frequency_cm-1": 29, "symmetry": "B3g", "area_percent_of_strongest": null, "kinetic_energy_and_motion": "Cs 61%, F 39%"}, {"frequency_cm-1": 30, "symmetry": "B2g", "area_percent_of_strongest": null, "kinetic_energy_and_motion": "Cs 74%, F 24%"}, {"frequency_cm-1": 42, "symmetry": "B2g", "area_percent_of_strongest": null, "kinetic_energy_and_motion": "F 62%, Cs 38%; turns GeF₆ groups"}, {"frequency_cm-1": 47, "symmetry": "B3g", "area_percent_of_strongest": null, "kinetic_energy_and_motion": "F 93%; turns GeF₆ groups"}, {"frequency_cm-1": 50, "symmetry": "Ag", "area_percent_of_strongest": 1, "kinetic_energy_and_motion": "Cs 66%, F 19%"}, {"frequency_cm-1": 54, "symmetry": "B2g", "area_percent_of_strongest": "<1", "kinetic_energy_and_motion": "Cs 51%, F 42%"}, {"frequency_cm-1": 56, "symmetry": "B1g", "area_percent_of_strongest": 4, "kinetic_energy_and_motion": "Cs 70%, F 18%"}, {"frequency_cm-1": 59, "symmetry": "Ag", "area_percent_of_strongest": 3, "kinetic_energy_and_motion": "F 44%, Cs 29%, Ge 21%; shifts GeF₆ groups"}, {"frequency_cm-1": 65, "symmetry": "B1g", "area_percent_of_strongest": 1, "kinetic_energy_and_motion": "Cs 70%, F 24%"}, {"frequency_cm-1": 73, "symmetry": "B1g", "area_percent_of_strongest": 4, "kinetic_energy_and_motion": "F 39%, Cs 29%, Ge 27%; shifts GeF₆ groups"}, {"frequency_cm-1": 77, "symmetry": "B2g", "area_percent_of_strongest": "<1", "kinetic_energy_and_motion": "F 44%, Ge 33%; shifts GeF₆ groups"}, {"frequency_cm-1": 82, "symmetry": "Ag", "area_percent_of_strongest": 3, "kinetic_energy_and_motion": "F 53%, Ge 38%; shifts GeF₆ groups"}, {"frequency_cm-1": 82, "symmetry": "B3g", "area_percent_of_strongest": "<1", "kinetic_energy_and_motion": "F 66%, Cs 32%; turns GeF₆ groups"}, {"frequency_cm-1": 84, "symmetry": "B1g", "area_percent_of_strongest": "<1", "kinetic_energy_and_motion": "F 62%, Ge 32%; shifts GeF₆ groups"}, {"frequency_cm-1": 93, "symmetry": "B3g", "area_percent_of_strongest": "<1", "kinetic_energy_and_motion": "F 46%, Ge 42%; shifts GeF₆ groups"}, {"frequency_cm-1": 101, "symmetry": "B2g", "area_percent_of_strongest": "<1", "kinetic_energy_and_motion": "F 77%, Cs 23%; turns GeF₆ groups"}, {"frequency_cm-1": 118, "symmetry": "Ag", "area_percent_of_strongest": "<1", "kinetic_energy_and_motion": "F 92%; turns GeF₆ groups"}, {"frequency_cm-1": 122, "symmetry": "B1g", "area_percent_of_strongest": "<1", "kinetic_energy_and_motion": "F 66%, Cs 28%; turns GeF₆ groups"}, {"frequency_cm-1": 163, "symmetry": "B3g", "area_percent_of_strongest": "<1", "kinetic_energy_and_motion": "Na 83%, F 16%"}, {"frequency_cm-1": 163, "symmetry": "B2g", "area_percent_of_strongest": "<1", "kinetic_energy_and_motion": "Na 83%, F 15%"}, {"frequency_cm-1": 181, "symmetry": "Ag", "area_percent_of_strongest": "<1", "kinetic_energy_and_motion": "F 63%, Na 37%; bends GeF₆ groups"}, {"frequency_cm-1": 185, "symmetry": "B1g", "area_percent_of_strongest": "<1", "kinetic_energy_and_motion": "F 65%, Na 34%; bends GeF₆ groups"}, {"frequency_cm-1": 198, "symmetry": "B1g", "area_percent_of_strongest": "<1", "kinetic_energy_and_motion": "F 69%, Na 31%; bends GeF₆ groups"}, {"frequency_cm-1": 209, "symmetry": "Ag", "area_percent_of_strongest": "<1", "kinetic_energy_and_motion": "F 69%, Na 31%; bends GeF₆ groups"}, {"frequency_cm-1": 219, "symmetry": "B2g", "area_percent_of_strongest": 2, "kinetic_energy_and_motion": "F 99%; bends GeF₆ groups"}, {"frequency_cm-1": 219, "symmetry": "B3g", "area_percent_of_strongest": 1, "kinetic_energy_and_motion": "F 100%; bends GeF₆ groups"}, {"frequency_cm-1": 227, "symmetry": "B1g", "area_percent_of_strongest": "<1", "kinetic_energy_and_motion": "Na 52%, F 46%"}, {"frequency_cm-1": 228, "symmetry": "Ag", "area_percent_of_strongest": "<1", "kinetic_energy_and_motion": "Na 58%, F 41%"}, {"frequency_cm-1": 250, "symmetry": "Ag", "area_percent_of_strongest": "<1", "kinetic_energy_and_motion": "F 55%, Na 41%"}, {"frequency_cm-1": 267, "symmetry": "B1g", "area_percent_of_strongest": "<1", "kinetic_energy_and_motion": "Na 57%, F 41%"}, {"frequency_cm-1": 306, "symmetry": "B2g", "area_percent_of_strongest": "<1", "kinetic_energy_and_motion": "F 98%; bends GeF₆ groups"}, {"frequency_cm-1": 313, "symmetry": "B3g", "area_percent_of_strongest": 9, "kinetic_energy_and_motion": "F 100%; bends GeF₆ groups"}, {"frequency_cm-1": 317, "symmetry": "B2g", "area_percent_of_strongest": 13, "kinetic_energy_and_motion": "F 99%; bends GeF₆ groups"}, {"frequency_cm-1": 319, "symmetry": "B3g", "area_percent_of_strongest": 5, "kinetic_energy_and_motion": "F 100%; bends GeF₆ groups"}, {"frequency_cm-1": 331, "symmetry": "B1g", "area_percent_of_strongest": 7, "kinetic_energy_and_motion": "F 89%; bends GeF₆ groups"}, {"frequency_cm-1": 335, "symmetry": "Ag", "area_percent_of_strongest": 2, "kinetic_energy_and_motion": "F 86%; bends GeF₆ groups"}, {"frequency_cm-1": 339, "symmetry": "B1g", "area_percent_of_strongest": "<1", "kinetic_energy_and_motion": "F 68%, Ge 29%; bends GeF₆ groups"}, {"frequency_cm-1": 340, "symmetry": "Ag", "area_percent_of_strongest": 1, "kinetic_energy_and_motion": "F 69%, Ge 25%; bends GeF₆ groups"}, {"frequency_cm-1": 350, "symmetry": "B2g", "area_percent_of_strongest": "<1", "kinetic_energy_and_motion": "F 68%, Ge 28%; bends GeF₆ groups"}, {"frequency_cm-1": 359, "symmetry": "B1g", "area_percent_of_strongest": "<1", "kinetic_energy_and_motion": "F 69%, Ge 30%; bends GeF₆ groups"}, {"frequency_cm-1": 364, "symmetry": "Ag", "area_percent_of_strongest": "<1", "kinetic_energy_and_motion": "F 63%, Ge 32%; bends GeF₆ groups"}, {"frequency_cm-1": 368, "symmetry": "B3g", "area_percent_of_strongest": "<1", "kinetic_energy_and_motion": "F 72%, Ge 23%; bends GeF₆ groups"}, {"frequency_cm-1": 474, "symmetry": "Ag", "area_percent_of_strongest": 4, "kinetic_energy_and_motion": "F 99%; stretches Ge–F antisymmetrically"}, {"frequency_cm-1": 478, "symmetry": "B1g", "area_percent_of_strongest": 2, "kinetic_energy_and_motion": "F 100%; stretches Ge–F antisymmetrically"}, {"frequency_cm-1": 479, "symmetry": "Ag", "area_percent_of_strongest": 4, "kinetic_energy_and_motion": "F 100%; stretches Ge–F antisymmetrically"}, {"frequency_cm-1": 491, "symmetry": "B1g", "area_percent_of_strongest": "<1", "kinetic_energy_and_motion": "F 98%; stretches Ge–F antisymmetrically"}, {"frequency_cm-1": 576, "symmetry": "Ag", "area_percent_of_strongest": "<1", "kinetic_energy_and_motion": "F 74%, Ge 26%; stretches Ge–F antisymmetrically"}, {"frequency_cm-1": 582, "symmetry": "B1g", "area_percent_of_strongest": "<1", "kinetic_energy_and_motion": "F 75%, Ge 25%; stretches Ge–F antisymmetrically"}, {"frequency_cm-1": 587, "symmetry": "Ag", "area_percent_of_strongest": 20, "kinetic_energy_and_motion": "F 75%, Ge 25%; stretches Ge–F antisymmetrically"}, {"frequency_cm-1": 598, "symmetry": "B1g", "area_percent_of_strongest": "<1", "kinetic_energy_and_motion": "F 73%, Ge 27%; stretches Ge–F antisymmetrically"}, {"frequency_cm-1": 610, "symmetry": "B2g", "area_percent_of_strongest": "<1", "kinetic_energy_and_motion": "F 71%, Ge 28%; stretches Ge–F antisymmetrically"}, {"frequency_cm-1": 618, "symmetry": "B3g", "area_percent_of_strongest": "<1", "kinetic_energy_and_motion": "F 69%, Ge 31%; stretches Ge–F antisymmetrically"}, {"frequency_cm-1": 621, "symmetry": "B1g", "area_percent_of_strongest": "<1", "kinetic_energy_and_motion": "F 98%; stretches Ge–F symmetrically"}, {"frequency_cm-1": 622, "symmetry": "Ag", "area_percent_of_strongest": 100, "kinetic_energy_and_motion": "F 98%; stretches Ge–F"}], "optical_modes_by_where_symmetry_allows_them": {"Raman": "16Ag + 17B1g + 11B2g + 10B3g", "infrared": "10B1u + 16B2u + 15B3u", "neither Raman nor infrared": "10Au"}, "mean_electronic_permittivity": 2.0}, "ground_state": {"method": "r²SCAN", "program": "dft", "energy_above_hull_meV_per_atom": 1, "magnetic_order": "none"}, "notes_on_the_results": {"notes": ["Its lines under 50 cm⁻¹ aren't counted among the strongest, in the shares or in the efficiencies. They lie close to the laser's own line, and their areas go nearly as the inverse square of an unsure frequency. As calculated, and in percent of the strongest line above 50 cm⁻¹, those areas are 6 at 29, 5 at 30, under 1 at 42 and under 1 at 47 cm⁻¹.", "In the vibration at 622 cm⁻¹, with the largest move of an atom taken as 0.1 Å, the first-order changes of length include +0.03 to +0.11 Å for Ge–F (1.80 to 1.82 Å long), −0.10 to −0.01 Å for Na–F (2.21 to 2.34 Å long, and changing most at 2.23) and −0.03 to 0.00 Å for Cs–F (2.99 to 3.40 Å long, and changing most at 3.12).", "For the three strongest lines above 50 cm⁻¹, the sites with at least 15% of the kinetic energy are: F5 (33%), F1 (29%) and F2 (25%) in the Ag line at 622 cm⁻¹; F4 (31%), Ge (25%) and F3 (25%) in the Ag line at 587 cm⁻¹; F5 (47%) and F1 (25%) in the B2g line at 317 cm⁻¹. An element's sites are numbered in the structure's order.", "Its harmonic spectrum, by frozen waves, has a mode of 19i cm⁻¹ at q = (1/2, 0, 0), so the crystal may distort at 0 K, and all of this is for the undistorted structure."]}, "run_times": {"this_property": ["r²SCAN DFPT Γ-point phonons, permittivity and Born charges with their ground state (36 atoms, 24 k-points, further k-points of its own for the field's response): 80 s on 16 vCPUs (AMD EPYC).", "r²SCAN DFPT Raman tensors and χ⁽²⁾ with their ground state (36 atoms, 12 k-points, 24-point k-mesh for the density and further k-points of its own for the field's response): 3.8 min on 16 vCPUs (Intel Xeon).", "Together these used 83 vCPU-minutes."]}}